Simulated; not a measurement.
{"formula": "CaCuRhSi2", "space_group": "I4/mmm", "property": "random alloy", "of": {"alloy": "Ca(Cu1-xRhx)2Si2", "x": 0.5}, "method": {"name": "r²SCAN on a special quasirandom cell of 60 atoms, at 0 K and without the entropy of mixing", "program": "The DFT code, and icet 4.0 for the arrangement", "known_error": "We have no test on such alloys, and in our tests on eight alloys of two metals, the mixing energy missed the measured or fitted one by 17 meV per atom on average, and by 48 in Cu–Au."}, "notes": ["Neither end member was found to have moments, and the cell was calculated without spin.", "The distances are means over each shared site's 4 nearest atoms.", "The formation energy is relative to fcc Ca, fcc Rh, fcc Cu and diamond Si."], "structure": {"cell": {"a": 4.08, "c": 9.84}, "sites": [["Ca", "2a", 0, 0, 0], [{"Cu": 0.5, "Rh": 0.5}, "4d", 0, 0.5, 0.25], ["Si", "4e", 0, 0, 0.3754]], "relaxed_in": "r²SCAN", "starting_structure": "one between the relaxed CaCu2Si2 and CaRh2Si2, both begun in the structure of CaCu2Si2, which is a measured one from the Crystallography Open Database"}, "values": {"mixing_energy_meV_per_atom": 35.2, "interaction_parameter_eV_per_shared_site": 0.352, "formation_energy_eV_per_atom": -0.704, "density_g_per_cm3": 5.33, "volume_Å3_per_atom": 16.38, "volume_above_vegards_law_percent": 0.3, "mean_nearest_neighbour_distances_Å": {"Cu–Si": 2.39, "Rh–Si": 2.38}}, "ground_state": {"method": "r²SCAN", "program": "dft", "energy_above_hull_meV_per_atom": 35}, "notes_on_the_results": {"notes": ["The mixing energy takes the end members on the cell's own k-points, and would be 35.2 meV per atom with them on their usual meshes. In our tests on small cells of metals, the k-points left errors of up to 4 meV per atom in the mixing energy.", "The structure is the supercell's average, in CaCu2Si2's symmetry, and the atoms lie up to 0.07 Å from its sites. A learned potential took the relaxation's first steps, and DFT finished it."]}, "run_times": {"this_property": ["r²SCAN single point, 5 runs (5 atoms): from 7 s (128 k-points, spin-polarised) to 10 s (1,125 k-points) on 4 vCPUs (AMD EPYC), summing to 40 s.", "r²SCAN relaxation, 2 runs (5 atoms): 12 s (512 k-points, 6 steps) and 15 s (1,125 k-points, 5 steps) on 4 vCPUs (AMD EPYC).", "r²SCAN single point with band energies (5 atoms, 576 k-points, bands at 284 k-points): 16 s on 4 vCPUs (AMD EPYC).", "The learned potential PET-MAD, first guess at the structure, which DFT may not use (5 atoms): 9 s on 4 vCPUs (AMD EPYC).", "r²SCAN single point, 7 runs (5 atoms): from 3 s (400 k-points, light settings) to 31 s (1,200 k-points) on 4 vCPUs (AMD EPYC), summing to 66 s.", "r²SCAN single point (60 atoms, 100 k-points): 3.1 min on 16 vCPUs (Intel Xeon).", "r²SCAN relaxation, 2 runs (5 atoms): 5 s (512 k-points, 6 steps) and 7 s (1,125 k-points, 5 steps) on 4 vCPUs (AMD EPYC).", "r²SCAN relaxation (60 atoms, 48 k-points, 4 steps): 3.5 min on 16 vCPUs (Intel Xeon).", "r²SCAN single point with band energies (5 atoms, 512 k-points, bands at 284 k-points): 7 s on 4 vCPUs (AMD EPYC).", "The learned potential PET-MAD, relaxations of the shaken end members, with the choice of their supercell (60 atoms): 39 s on 4 vCPUs (AMD EPYC).", "icet and the learned potential PET-MAD, search for a special quasirandom structure, and its relaxation to start DFT from (60 atoms): 28 s on 4 vCPUs (AMD EPYC).", "Together these used 2.0 vCPU-hours.", "Its runs, timed or not, include those on its pure end members."]}}